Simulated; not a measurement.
{"formula": "MgB7", "space_group": "Imma", "property": "dielectric response", "method": {"name": "r²SCAN perturbation theory, at 0 K", "program": "dft", "known_error": "In our tests against measurements, in r²SCAN, electronic permittivities of main-group and closed-shell compounds were typically 4% too high (65 crystals)."}, "notes": ["The indices and the reflectance, at normal incidence, hold well below the gap and above the vibrations, and the polarisability is by Clausius and Mossotti's relation. A single permittivity is a mean over directions, and the single index and the reflectance follow from the mean electronic permittivity. The principal indices are listed lowest first, and the birefringence is their spread.", "Tensors have x along a and y in the plane of a and b, and a Born tensor is that of the atom at its site's listed position, with a row for each direction of the field. An element's sites are numbered in the structure's order.", "The listed frequencies are harmonic, at Γ and transverse, with each degenerate set given once. Stability away from Γ wasn't calculated.", "The remaining notes are on the crystal's structure and ground state.", "The gap in r²SCAN is typically 20 to 30% too narrow, by our tests."], "caution": "Some of these results are doubtful; see the notes after them.", "values": {"static_permittivity": null, "electronic_permittivity": 8.62, "ionic_permittivity": null, "refractive_index": 2.94, "principal_refractive_indices": [2.917, 2.923, 2.967], "birefringence": 0.05, "reflectance_below_the_gap": 0.242, "electronic_polarisability_Å3_per_formula_unit": 10.8, "static_permittivity_tensor": null, "electronic_permittivity_tensor": [[8.55, 0, 0], [0, 8.8, 0], [0, 0, 8.51]], "born_charges_e": [{"site": "Mg1", "mean": 2.23, "tensor": [[2.09, 0, 0.18], [0, 2.6, 0], [0.25, 0, 2.0]]}, {"site": "Mg2", "mean": 2.89, "tensor": [[2.54, 0, 0], [0, 3.2, 0], [0, 0, 2.94]]}, {"site": "B1", "mean": -0.26, "tensor": [[-0.61, 0, 0], [0, -0.51, 0.51], [0, 0.35, 0.33]]}, {"site": "B2", "mean": -0.95, "tensor": [[-1.32, 0, 0], [0, -0.3, -0.06], [0, -0.07, -1.24]]}, {"site": "B3", "mean": -0.37, "tensor": [[-0.54, 0, 0], [0, 0.07, -0.14], [0, 0.02, -0.63]]}, {"site": "B4", "mean": -0.36, "tensor": [[-0.27, 0.04, -0.33], [0.03, -0.69, 0.02], [-0.22, 0.04, -0.11]]}, {"site": "B5", "mean": -0.14, "tensor": [[0.35, 0.42, 0.38], [0.56, -0.39, 0.17], [0.36, 0.1, -0.36]]}], "infrared_active_frequencies_cm-1": [45, 168, 196, 202, 246, 324, 376, 416, 474, 506, 519, 539, 544, 581, 596, 601, 607, 612, 636, 702, 702, 708, 728, 738, 761, 779, 786, 793, 800, 817, 867, 895, 906, 920, 938, 966, 991, 1010], "permittivity_that_each_adds": null, "other_optical_frequencies_cm-1": [136, 143, 220, 334, 340, 361, 369, 415, 453, 454, 503, 505, 520, 543, 558, 558, 572, 577, 597, 611, 625, 647, 651, 665, 681, 684, 692, 701, 709, 726, 728, 733, 739, 746, 756, 756, 793, 800, 805, 807, 820, 836, 842, 862, 885, 896, 913, 944, 961, 970, 984, 988, 1006, 1007, 1035], "highest_polar_longitudinal_frequency_cm-1": 1010}, "structure": {"cell": {"a": 5.957, "b": 10.436, "c": 8.1}, "sites": [["Mg", "4c", 0.25, 0.25, 0.25], ["Mg", "4e", 0, 0.25, 0.6348], ["B", "8h", 0, 0.0825, 0.1761], ["B", "8h", 0, 0.1411, 0.3843], ["B", "8h", 0, 0.1662, 0.9755], ["B", "16j", 0.1557, 0.0637, 0.8368], ["B", "16j", 0.2468, 0.078, 0.0447]], "relaxed_in": "r²SCAN", "starting_structure": "a measured one from the Crystallography Open Database"}, "ground_state": {"method": "r²SCAN", "program": "dft", "energy_above_hull_meV_per_atom": 0, "magnetic_order": "none"}, "notes_on_the_results": {"notes": ["The static permittivity is too unsure to count as a result. It rests on a polar vibration so soft, at 45 cm⁻¹, that a small error in the forces would change it by more than a fifth. As calculated, the static permittivity would be 63.1 along a, 15.4 along b and 12.5 along c, with a mean of 30.3. The polar vibrations' mean frequency, weighted by what each adds and taken over inverse squares, is only roughly 50 cm⁻¹.", "The lowest optical vibration's kinetic energy is 90% Mg, and the highest one's 99% B.", "The structure's symmetry forbids piezoelectricity."]}, "run_times": {"this_property": ["r²SCAN DFPT Γ-point phonons, permittivity and Born charges with their ground state (32 atoms, 72 k-points, 288-point k-mesh for the field's response in a reduced basis): 10 min on 16 vCPUs (Intel Xeon).", "r²SCAN DFPT Γ-point phonons with their ground state (32 atoms, 256 k-points): 20 min on 16 vCPUs (Intel Xeon).", "Together these used 8.1 vCPU-hours."]}}